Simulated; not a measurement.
{"formula": "C6H6CuN2O4", "space_group": "C2/c", "property": "Bader charges", "method": {"name": "r²SCAN+rVV10, with Bader's analysis of the density", "program": "our DFT code", "known_error": "In our tests on over 100 crystals, our DFT code's and VASP's mean charges of an element differed by 0.01 e in the median, and by about 0.3 e at most, in perchlorates, where our DFT code's match a calculation with all the electrons."}, "notes": ["Sites are numbered by element in the order of the structure's list, and are given only where an element's atoms differ by 0.05 e or more.", "A Bader charge is not an oxidation state: in a salt it's usually smaller, and in an alloy it also counts how the atoms share the space.", "Our own script averages the atoms' charges, and gives any maximum of the density on a bond between two like atoms of a non-metal or metalloid to those atoms.", "The remaining notes are on the crystal's structure and ground state.", "Another structure of this formula may hold other molecules, as an isomer does, and then isn't a form of the same compound.", "r²SCAN binds monovalent Cu in oxides too weakly against divalent Cu and the metal, by about 0.1 eV for each Cu atom in our test against measurement. So it makes Cu₂O unstable against CuO and Cu, though the real one is stable.", "Without a U, the gap in r²SCAN+rVV10 of a compound with moments on an open d shell can be several times too narrow.", "r²SCAN+rVV10 can choose the wrong magnetic order, or give one to a crystal that really has none."], "caution": "The crystal's structure or ground state is in some doubt; see the notes after the results.", "structure": {"cell": {"a": 11.298, "b": 7.539, "c": 8.48, "beta": 94.38}, "sites": [["Cu", "4c", 0.25, 0.25, 0], ["C", "8f", 0.0012, 0.1749, 0.4744], ["C", "8f", 0.1038, 0.0744, 0.4708], ["C", "8f", 0.1631, 0.4703, 0.2478], ["O", "8f", 0.1427, 0.4875, 0.885], ["O", "8f", 0.2201, 0.3311, 0.2141], ["N", "8f", 0.102, 0.1002, 0.9965], ["H", "8f", 0.0031, 0.3166, 0.4551], ["H", "8f", 0.1308, 0.4441, 0.6484], ["H", "8f", 0.1873, 0.1351, 0.4471]], "relaxed_in": "r²SCAN+rVV10", "starting_structure": "a measured one from the Crystallography Open Database"}, "values": {"mean_charges_e": {"Cu": 1.24, "C": 0.93, "O": -1.25, "N": -1.29, "H": 0.13}, "charges_of_unlike_sites_e": {"C1": 0.55, "C2": 0.56, "C3": 1.69, "O1": -1.28, "O2": -1.23, "H1": 0.15, "H2": 0.08, "H3": 0.15}, "mean_basin_volumes_Å3": {"Cu": 9.2, "C": 8.5, "O": 15.2, "N": 12.9, "H": 5.0}}, "ground_state": {"method": "r²SCAN+rVV10", "program": "our DFT code", "energy_above_hull_meV_per_atom": 255, "magnetic_order": "antiferromagnetic"}, "notes_on_the_results": {"notes": ["The remaining notes are on the crystal's structure and ground state.", "Its volume ends 5% smaller than in the measured structure from which it began.", "Another structure of this formula, a measured one (COD 4308564) in space group C2/c too but with its atoms arranged differently, lies 10 meV per atom below the crystal."]}, "run_times": {"this_property": ["Our DFT code, r²SCAN+rVV10 single point with Bader charges (76 atoms, 60 k-points, spin-polarised): 83 s on 16 vCPUs (Intel Xeon)."]}}